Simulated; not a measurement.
{"material": "amorphous SiO₂/largely crystalline HfO₂ with an oxide layer of 50% Ba and 50% Ca", "family": "dipole layers between amorphous silica and largely crystalline hafnia", "design": {"dopant": "Ca", "codopant": "Ba", "share": 50}, "added_cations_1e14_per_cm2": {"Ba": 3.63, "Ca": 3.63}, "method": "Learned potentials made this structure. NEP89 quenched the two films, and PET-MAD relaxed them, and then, with every mass set to 25 u, melted the middle of the stack at 5000 K, held it at 3200 K for 4.5 ps, cooled it to 1400 K in 9 ps and then to 100 K, and relaxed it. r²SCAN at 500 eV (PAW, Γ point, dipole correction) then relaxed it for up to 12 steps, towards 0.12 eV/Å. Atoms tagged 0 stayed where the potentials put them, and those tagged 2 moved as one body. The undoped stacks' and crystalline oxides' values were calculated beforehand in the DFT code, with the same PAW files. A threshold shift is the vacuum step of a blank, which is the same stack with a layer of HfO₂, less this stack's.", "check_against_measurements": "This method missed its check: for six elements, differences between mean shifts were 0.32 V off, where 0.25 was allowed and predicting no change gives 0.44. That supports a large change's direction, and not its size. The other quantities are unchecked. No measured shift was compared for Ba. No measured shift was compared for Ca.", "limits": "There is no silicon channel, gate metal or fixed charge, and the layer was put at the interface by hand. The potentials have no explicit long-range electrostatics. PET-MAD's energies favour large dipoles more than r²SCAN's do, so it probably exaggerates differences between layers. The slab's free faces can set its gap. The melt's height is fixed by an assumed volume for each oxide, which the added thickness mostly repeats.", "note": "This is one small glass. Its step scatters from glass to glass by 0.6 to 1.2 V, depending on the layer, so only the mean of many is a prediction. A state's shares are as the DFT code divides it among the atoms, and another division would give other shares.", "zero_of_the_shifts": "The blank only adds HfO₂ to HfO₂, which should shift nothing, yet its vacuum step lies 0.26 ± 0.05 V from that of the stack with no layer, for an unknown cause. So the zero of these shifts is unsure by about that much, and those from the blank were mostly more negative than the measured ones.", "threshold_shift_of_all_cells_V": {"mean": -1.093, "standard_error": 0.077, "cells": 128, "mean_from_the_stack_with_no_layer": -0.828}, "r2SCAN": {"vacuum_step_hafnia_less_silica_eV": -0.201, "slab_gap_eV": 4.086, "highest_filled_state_shares": {"O": 0.95, "Si": 0.0, "Hf": 0.03, "Ca": 0.01, "Ba": 0.0}, "lowest_empty_state_shares": {"O": 0.46, "Si": 0.03, "Hf": 0.47, "Ca": 0.03, "Ba": 0.01}, "threshold_shift_V": -1.292, "largest_force_left_eV_per_angstrom": 0.089, "dopants": {"Ba": {"effective_coordination_number": 4.47, "oxygen_bond_angstrom": 2.61, "share_of_its_oxygens_on_Si": 0.71, "share_of_its_oxygens_on_Hf": 0.47}, "Ca": {"effective_coordination_number": 4.92, "oxygen_bond_angstrom": 2.35, "share_of_its_oxygens_on_Si": 0.2, "share_of_its_oxygens_on_Hf": 0.85}}, "Si_O_Si_bridges": 42, "oxygens_on_one_Si": 12, "O_O_bonds": 0}, "HSE06_on_that_structure": {"vacuum_step_hafnia_less_silica_eV": -0.318, "slab_gap_eV": 5.134}, "structure_from_the_learned_potentials": {"cell_angstrom": [10.5, 10.5, 29.0], "elements": "O Si Si O O Si Si O O Si O O Si O O O O O Si O O O O O O O O O Si O O Si O O O Si Si O O O Si O O O Si O O Si O O Si Si Si O Si O O O O Si O O Si Si Si O Si Si O O O O Hf Hf O Hf Hf O O O Hf Hf O O O O O O O O O O Hf O O O Hf Hf Hf O O O O O O Hf O Hf O O O O O O O O O Hf Hf Hf O O O Hf O O O Hf O O Hf Hf Hf O O Hf O O Hf O O Hf O Hf Ca O O Ca Ba O O O Ba O O Ba Ba Ca O Ca", "tags": "1000101111101001001100001010101011101111000010000101110001101010001001101211121122121222121222211212211122211212112222212111111212112122221111221111111111111111", "positions_angstrom": [[10.404, 0.357, 9.68], [2.773, 7.508, 6.126], [5.548, 6.995, 6.93], [3.584, 1.217, 7.871], [2.433, 1.304, 10.259], [3.217, 6.475, 8.636], [0.128, 4.283, 10.255], [0.504, 1.675, 11.98], [4.33, 10.119, 10.176], [4.859, 9.526, 11.644], [8.264, 2.494, 9.258], [2.497, 7.604, 7.725], [0.794, 1.484, 10.438], [8.548, 8.969, 5.968], [0.393, 4.509, 6.704], [8.724, 9.641, 11.755], [6.854, 7.806, 7.442], [10.115, 5.268, 9.067], [3.813, 0.996, 9.477], [6.168, 0.006, 12.103], [9.142, 8.653, 8.538], [6.147, 5.694, 6.168], [2.276, 0.732, 5.738], [8.913, 0.657, 7.505], [1.406, 4.793, 11.158], [10.33, 0.14, 5.361], [0.462, 9.102, 13.064], [8.212, 4.478, 7.412], [7.598, 0.2, 11.347], [4.796, 1.503, 5.588], [0.522, 2.88, 9.592], [2.027, 4.667, 6.658], [2.962, 6.641, 10.224], [7.878, 1.813, 11.778], [4.991, 2.064, 9.865], [0.05, 9.358, 8.958], [5.314, 3.618, 9.612], [5.315, 8.038, 11.576], [6.274, 2.937, 18.754], [3.437, 5.335, 12.697], [6.69, 4.342, 6.869], [7.545, 0.778, 5.244], [4.416, 7.71, 5.974], [2.776, 3.269, 6.248], [3.587, 9.31, 14.432], [5.593, 3.934, 8.011], [2.401, 5.958, 5.69], [9.656, 5.201, 7.52], [9.346, 6.672, 6.909], [9.238, 4.084, 11.165], [8.824, 0.057, 5.973], [2.535, 3.863, 16.826], [10.099, 8.629, 11.801], [0.442, 8.555, 10.324], [1.202, 10.078, 6.066], [2.55, 5.073, 8.146], [4.798, 6.534, 8.29], [9.569, 7.135, 12.048], [4.083, 4.384, 10.32], [6.364, 1.635, 6.002], [6.651, 3.954, 10.536], [6.475, 1.238, 7.584], [8.035, 3.079, 10.741], [3.366, 1.736, 6.355], [7.773, 1.135, 8.567], [0.888, 9.844, 7.656], [3.005, 5.298, 11.152], [8.456, 7.984, 7.234], [6.737, 3.186, 5.756], [2.011, 2.525, 16.034], [7.384, 0.117, 9.748], [1.851, 8.677, 5.472], [4.258, 8.838, 19.546], [4.589, 2.211, 23.33], [6.148, 9.8, 20.118], [8.042, 9.346, 19.615], [1.26, 5.771, 19.501], [2.838, 1.062, 23.754], [7.572, 0.18, 15.268], [3.102, 9.43, 17.734], [2.836, 10.128, 22.226], [6.341, 10.127, 22.225], [7.618, 7.755, 16.383], [4.589, 3.464, 21.748], [3.129, 4.954, 15.763], [6.341, 8.754, 23.695], [9.839, 8.753, 23.706], [8.1, 8.716, 21.743], [0.144, 7.334, 18.975], [2.836, 6.315, 23.755], [6.62, 5.016, 13.511], [4.589, 0.739, 21.939], [9.836, 4.873, 22.231], [8.088, 5.992, 21.935], [6.34, 1.062, 23.753], [2.827, 10.074, 20.144], [8.12, 4.062, 19.438], [4.588, 7.461, 23.326], [3.14, 0.922, 17.054], [1.08, 8.715, 21.743], [8.091, 3.466, 21.746], [9.96, 10.084, 19.999], [6.399, 5.007, 20.127], [2.666, 7.477, 19.298], [1.088, 0.743, 21.937], [2.835, 4.875, 22.233], [4.587, 5.989, 21.94], [6.475, 9.464, 16.345], [1.41, 0.756, 18.156], [6.34, 3.503, 23.701], [0.106, 8.93, 17.064], [8.091, 0.742, 21.934], [5.78, 5.789, 15.988], [9.991, 4.731, 20.058], [1.087, 3.464, 21.75], [2.834, 8.755, 23.694], [6.338, 6.314, 23.753], [8.091, 2.209, 23.328], [6.338, 4.876, 22.23], [7.175, 1.757, 17.423], [4.59, 8.714, 21.743], [3.75, 9.862, 12.848], [2.846, 4.706, 20.183], [6.408, 6.444, 17.789], [7.575, 2.845, 15.863], [3.56, 3.021, 17.889], [8.806, 2.368, 18.669], [8.09, 7.461, 23.326], [7.756, 10.317, 17.895], [9.834, 3.501, 23.704], [1.239, 9.241, 18.832], [4.832, 4.924, 14.321], [1.085, 7.462, 23.327], [2.813, 7.952, 14.756], [9.835, 6.31, 23.755], [9.839, 10.123, 22.228], [9.838, 1.058, 23.756], [1.086, 5.99, 21.939], [4.65, 4.04, 19.431], [5.3, 0.741, 17.032], [7.936, 7.568, 18.904], [9.437, 7.297, 17.27], [2.838, 3.504, 23.706], [1.088, 2.208, 23.332], [0.327, 1.906, 19.721], [1.537, 4.776, 17.796], [5.389, 8.223, 17.91], [6.632, 1.854, 14.066], [2.63, 1.99, 13.288], [4.64, 5.646, 18.347], [5.082, 9.108, 15.008], [4.755, 3.013, 14.246], [7.217, 6.518, 11.488], [9.923, 6.17, 15.788], [2.86, 0.116, 15.174], [10.23, 0.006, 15.075], [0.978, 6.51, 13.795], [3.439, 7.108, 16.828], [8.097, 5.243, 17.804], [7.944, 5.02, 15.388]]}, "structure_after_r2SCAN": {"cell_angstrom": [10.5, 10.5, 29.0], "elements": "O Si Si O O Si Si O O Si O O Si O O O O O Si O O O O O O O O O Si O O Si O O O Si Si O O O Si O O O Si O O Si O O Si Si Si O Si O O O O Si O O Si Si Si O Si Si O O O O Hf Hf O Hf Hf O O O Hf Hf O O O O O O O O O O Hf O O O Hf Hf Hf O O O O O O Hf O Hf O O O O O O O O O Hf Hf Hf O O O Hf O O O Hf O O Hf Hf Hf O O Hf O O Hf O O Hf O Hf Ca O O Ca Ba O O O Ba O O Ba Ba Ca O Ca", "tags": "1000101111101001001100001010101011101111000010000101110001101010001001101211121122121222121222211212211122211212112222212111111212112122221111221111111111111111", "positions_angstrom": [[10.37, 0.353, 9.663], [2.773, 7.508, 6.126], [5.548, 6.995, 6.93], [3.584, 1.217, 7.871], [2.417, 1.231, 10.228], [3.217, 6.475, 8.636], [0.132, 4.245, 10.226], [0.469, 1.726, 11.91], [4.357, 10.043, 9.977], [4.893, 9.411, 11.417], [8.274, 2.487, 9.245], [2.497, 7.604, 7.725], [0.781, 1.479, 10.385], [8.548, 8.969, 5.968], [0.393, 4.509, 6.704], [8.741, 9.559, 11.679], [6.854, 7.806, 7.442], [10.115, 5.268, 9.067], [3.808, 0.959, 9.447], [6.152, -0.091, 11.962], [9.142, 8.653, 8.538], [6.147, 5.694, 6.168], [2.276, 0.732, 5.738], [8.913, 0.657, 7.505], [1.422, 4.743, 11.111], [10.33, 0.14, 5.361], [0.521, 9.105, 12.978], [8.212, 4.478, 7.412], [7.614, 0.115, 11.289], [4.796, 1.503, 5.588], [0.542, 2.866, 9.513], [2.027, 4.667, 6.658], [2.941, 6.631, 10.213], [7.882, 1.736, 11.718], [4.969, 2.03, 9.882], [0.05, 9.358, 8.958], [5.314, 3.576, 9.595], [5.398, 7.947, 11.276], [6.356, 2.822, 18.446], [3.51, 5.281, 12.589], [6.69, 4.342, 6.869], [7.545, 0.778, 5.244], [4.416, 7.71, 5.974], [2.776, 3.269, 6.248], [3.659, 9.201, 14.126], [5.593, 3.934, 8.011], [2.401, 5.958, 5.69], [9.656, 5.201, 7.52], [9.346, 6.672, 6.909], [9.251, 4.032, 11.141], [8.824, 0.057, 5.973], [2.579, 3.745, 16.48], [10.147, 8.597, 11.753], [0.499, 8.548, 10.28], [1.202, 10.078, 6.066], [2.55, 5.073, 8.146], [4.798, 6.534, 8.29], [9.651, 7.088, 11.964], [4.059, 4.354, 10.216], [6.364, 1.635, 6.002], [6.647, 3.907, 10.506], [6.475, 1.238, 7.584], [8.029, 3.045, 10.737], [3.366, 1.736, 6.355], [7.773, 1.135, 8.567], [0.888, 9.844, 7.656], [3.013, 5.255, 11.079], [8.456, 7.984, 7.234], [6.737, 3.186, 5.756], [2.062, 2.427, 15.661], [7.404, 0.07, 9.692], [1.851, 8.677, 5.472], [4.356, 8.812, 19.109], [4.681, 2.185, 22.87], [6.255, 9.786, 19.658], [8.148, 9.275, 19.193], [1.331, 5.696, 19.095], [2.93, 1.037, 23.295], [7.683, 0.034, 14.831], [3.219, 9.352, 17.332], [2.927, 10.103, 21.767], [6.433, 10.101, 21.766], [7.71, 7.623, 15.988], [4.68, 3.438, 21.289], [3.197, 4.861, 15.47], [6.432, 8.728, 23.236], [9.93, 8.728, 23.247], [8.191, 8.69, 21.284], [0.216, 7.262, 18.599], [2.928, 6.29, 23.296], [6.708, 4.775, 13.235], [4.68, 0.714, 21.48], [9.928, 4.848, 21.772], [8.18, 5.966, 21.476], [6.431, 1.036, 23.294], [2.926, 10.066, 19.689], [8.213, 3.964, 19.05], [4.68, 7.436, 22.867], [3.248, 0.822, 16.688], [1.172, 8.69, 21.284], [8.182, 3.44, 21.287], [10.06, 10.027, 19.552], [6.491, 5.003, 19.644], [2.744, 7.426, 18.896], [1.179, 0.717, 21.478], [2.927, 4.849, 21.774], [4.679, 5.963, 21.481], [6.606, 9.341, 15.925], [1.461, 0.64, 17.697], [6.432, 3.478, 23.242], [0.213, 8.818, 16.665], [8.182, 0.717, 21.475], [5.889, 5.678, 15.67], [10.063, 4.678, 19.627], [1.179, 3.439, 21.291], [2.926, 8.729, 23.235], [6.43, 6.288, 23.294], [8.182, 2.184, 22.869], [6.43, 4.85, 21.771], [7.243, 1.638, 17.119], [4.681, 8.688, 21.284], [3.714, 9.697, 12.532], [2.933, 4.659, 19.746], [6.496, 6.324, 17.492], [7.678, 2.712, 15.572], [3.622, 2.908, 17.528], [8.902, 2.267, 18.3], [8.182, 7.436, 22.867], [7.896, 10.21, 17.45], [9.926, 3.476, 23.245], [1.313, 9.144, 18.442], [4.927, 4.785, 14.106], [1.177, 7.437, 22.868], [2.93, 7.84, 14.498], [9.927, 6.284, 23.296], [9.93, 10.098, 21.769], [9.93, 1.033, 23.296], [1.178, 5.964, 21.48], [4.723, 3.95, 19.038], [5.407, 0.626, 16.653], [8.026, 7.496, 18.522], [9.512, 7.21, 16.892], [2.93, 3.479, 23.246], [1.179, 2.183, 22.873], [0.467, 1.866, 19.254], [1.543, 4.598, 17.437], [5.491, 8.115, 17.518], [6.656, 1.763, 13.84], [2.721, 1.885, 13.039], [4.69, 5.539, 17.946], [5.191, 9.036, 14.595], [4.783, 2.881, 14.075], [7.315, 6.483, 11.41], [10.028, 6.009, 15.489], [2.96, 0.023, 14.84], [10.32, 0.155, 14.919], [1.083, 6.445, 13.622], [3.554, 7.014, 16.513], [8.199, 5.153, 17.431], [8.068, 4.875, 15.088]]}, "run_times": ["melt and quench of 2 cells with the learned potential PET-MAD, 64 runs (160 atoms): 1,966 to 6,242 s each on 4 vCPUs (AMD EPYC, Intel Xeon).", "r²SCAN relaxation, 128 runs (160 atoms): 118 to 1,112 s each on 16 vCPUs (AMD EPYC, Intel Xeon).", "HSE06 single point, 4 runs (160 atoms): 519 to 1,405 s each on 16 vCPUs (AMD EPYC, Intel Xeon)."]}